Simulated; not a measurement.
{"formula": "SrCu2O3", "space_group": "Cmmm", "property": "relaxed structure and formation energy", "method": {"name": "r²SCAN", "program": "dft", "known_error": "On oxides and halides in our tests, it missed measured formation enthalpies by 0.07 eV per atom and volumes by 1% on average. Its competing phases and elements may have used one too. Put on one zero, their energies agreed within 0.13 meV per atom in nine of ten, but about one magnetic run in fifty ended in another state."}, "notes": ["A learned potential took the relaxation's first steps, and DFT finished it. No distortion of lower symmetry was looked for, except any that an order of spins or orbitals brings, so the crystal may be unstable against one.", "The hull is built from a list of measured and predicted phases of these elements, in the same method. Most of those were relaxed by a learned potential and then loosely by DFT, which in a few left the potential's cell as it was.", "In our tests the cohesive energies of 22 transition metals missed by 0.4 eV per atom on average, and a compound carries its elements' errors in proportion.", "A label such as O1 counts that element's sites, in the structure's order.", "The measured crystal that matches it was made under high pressure, and may be only metastable at normal pressure.", "The formation energy is relative to fcc Sr (ferromagnetic in r²SCAN, unlike the real metal; the moments lower that metal by about 8 meV per Sr atom), fcc Cu and O₂ molecules.", "Its gap is called direct or indirect in the zone of the magnetic cell, which is 4 times as large as the crystal's primitive cell and folds its bands.", "r²SCAN can choose the wrong magnetic order, or give one to a crystal that really has none."], "caution": "Some of these results are doubtful; see the notes after them.", "values": {"formation_energy_eV_per_atom": -1.542, "energy_above_hull_meV_per_atom": 8, "cohesive_energy_eV_per_atom": 4.56, "band_gap_eV": 1.1, "gap_is_direct": false, "least_direct_gap_eV": 1.23, "density_g_per_cm3": 5.51, "volume_Å3_per_atom": 13.19, "magnetic_order": "antiferromagnetic", "kind_of_order_is_decided_in_this_method": true, "net_moment_μB_per_formula_unit": 0.0, "dimensions_of_bonding": 3, "is_polar": false, "nearest_neighbours_Å": {"Cu–O": 1.89, "Sr–O": 2.63}, "neighbours": {"Sr": "8 O at 2.63 Å [distorted SrO₈ cube]", "Cu": "4 O (1 at 1.89, 1 at 1.91 and 2 at 1.96 Å) [CuO₄ square]", "O1": "2 Cu at 1.91 Å (180° apart) and 4 Sr at 2.63 Å", "O2": "3 Cu (1 at 1.89 and 2 at 1.96 Å) and 2 Sr at 2.63 Å"}, "shortest_distances_of_other_pairs_Å": {"Cu–Cu": 2.77, "Sr–Cu": 3.25, "Sr–Sr": 3.5}, "lowest_mixture_of_other_formulas": [{"formula": "SrCuO2", "space_group": "Cmcm", "share_of_atoms": 0.667, "formation_energy_eV_per_atom": -1.941, "structure_is_from": "the Materials Project"}, {"formula": "CuO", "space_group": "C2/c", "share_of_atoms": 0.333, "formation_energy_eV_per_atom": -0.771, "structure_is_from": "the Materials Project"}], "energy_above_that_mixture_meV_per_atom": 8}, "structure": {"cell": {"a": 3.92, "b": 11.526, "c": 3.504}, "sites": [["Sr", "2a", 0, 0, 0], ["Cu", "4j", 0, 0.3347, 0.5], ["O", "2c", 0.5, 0, 0.5], ["O", "4j", 0, 0.1703, 0.5]], "relaxed_in": "r²SCAN", "before_relaxation": {"source": "a calculated one from the Materials Project", "space_group": "Pmmn", "origin_choice": 2, "cell": {"a": 3.936, "b": 11.47, "c": 3.514}, "sites": [["Sr", "2a", 0.25, 0.25, 0.0095], ["Cu", "4e", 0.25, 0.585, 0.4922], ["O", "2b", 0.25, 0.75, 0.4854], ["O", "4e", 0.25, 0.0795, 0.507]]}}, "measured": ["Measured at an unlisted temperature: a = 3.931 Å, b = 11.563 Å and c = 3.493 Å (Azuma et al., Journal of the American Chemical Society 126, 8244, 2004; COD 4124613). That crystal was made under high pressure. The relaxed volume is 0.3% smaller. In the measured cell, the relaxed fractional coordinates put every atom within 0.01 Å of its measured place."], "notes_on_the_results": {"notes": ["The crystal's relaxation began in space group Pmmn with 12 atoms in the primitive cell, and ended within 0.03 Å of the higher symmetry of space group Cmmm.", "Through its 8 O, Sr shares faces with 2 Sr, edges with 2 Sr and 8 Cu, and corners with 4 Sr and 4 Cu. Through its 4 O, Cu shares edges with 4 Sr and 2 Cu, and corners with 2 Sr and 3 Cu (Cu–O–Cu 177 to 180°).", "Another structure of this formula, one from the Materials Project in space group Pmmn, is level with the crystal, and has nearly the same volume.", "The relaxed crystal is itself among the listed phases, one from the Materials Project, and the Materials Project or the COD lists a sample in its space group.", "Without a U, the gap in r²SCAN of a compound with moments on an open d shell can be several times too narrow."]}, "run_times": {"relaxation_and_ground_state": ["r²SCAN single point, 8 runs (12 atoms): from 15 s (168 k-points, light settings) to 53 s (168 k-points, spin-polarised, light settings) on 4 vCPUs (Intel Xeon), summing to 4.7 min.", "r²SCAN single point, 11 runs (spin-polarised, light settings): from 14 s (24 atoms, 96 k-points) to 20 s (24 atoms, 84 k-points) on 16 vCPUs (AMD EPYC), summing to 3.1 min.", "r²SCAN relaxation, 8 runs: from 17 s (12 atoms, 540 k-points, 5 steps) to 44 s (24 atoms, 270 k-points, spin-polarised, 5 steps) on 16 vCPUs (AMD EPYC), summing to 3.7 min.", "r²SCAN single point with band energies, 6 runs (24 atoms, 112 k-points, spin-polarised): from 19 s (bands at 9 k-points) to 51 s (bands at 96 k-points) on 16 vCPUs (AMD EPYC), summing to 2.7 min.", "Together these used 2.8 vCPU-hours."]}}